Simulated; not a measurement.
{"formula": "Sr3TiRuO7", "space_group": "I4mm", "property": "relaxed structure and formation energy", "method": {"name": "r²SCAN", "program": "dft", "known_error": "On oxides and halides in our tests, it missed measured formation enthalpies by 0.07 eV per atom and volumes by 1% on average. Its competing phases and elements may have used any of our builds. Put on one zero, their energies agreed within 0.13 meV per atom in nine of ten, but about one magnetic run in fifty ended in another state."}, "notes": ["The hull is built from a list of measured and predicted phases of these elements, in the same method. Most of those were relaxed by a learned potential and then loosely by DFT, which in a few left the potential's cell as it was.", "In our tests the cohesive energies of 22 transition metals missed by 0.4 eV per atom on average, and a compound carries its elements' errors in proportion.", "The states at the Fermi level are averaged over about 0.1 eV.", "A label such as Sr1 counts that element's sites, in the structure's order.", "The formation energy is relative to fcc Sr (ferromagnetic in r²SCAN, unlike the real metal; the moments lower that metal by about 8 meV per Sr atom), ω-Ti (lower in r²SCAN than its usual form), hcp Ru and O₂ molecules.", "Our list of phases has no other structure of this formula, so none was compared.", "The relaxed crystal is itself among the listed phases, one from the Materials Project.", "Without a U, r²SCAN can turn an insulating oxide or halide with moments into a metal.", "The calculation leaves out spin–orbit coupling, which is strong on Ru, and can change or remove the moments, and with them the order and any gap.", "r²SCAN can give a metal moments that are too large, or that the real one lacks, and can choose the wrong order."], "caution": "Some of these results are doubtful; see the notes after them.", "structure": {"cell": {"a": 3.906, "c": 20.438}, "sites": [["Sr", "2a", 0, 0, 0], ["Sr", "2a", 0, 0, 0.1831], ["Sr", "2a", 0, 0, 0.3695], ["Ti", "2a", 0, 0, 0.5864], ["Ru", "2a", 0, 0, 0.7816], ["O", "2a", 0, 0, 0.491], ["O", "2a", 0, 0, 0.6829], ["O", "2a", 0, 0, 0.8806], ["O", "4b", 0, 0.5, 0.0878], ["O", "4b", 0, 0.5, 0.2806]], "relaxed_in": "r²SCAN", "before_relaxation": {"source": "a calculated one from the Materials Project", "space_group": "I4mm", "cell": {"a": 3.947, "c": 20.617}, "sites": [["Sr", "2a", 0, 0, 0], ["Sr", "2a", 0, 0, 0.1822], ["Sr", "2a", 0, 0, 0.3693], ["Ti", "2a", 0, 0, 0.5857], ["Ru", "2a", 0, 0, 0.7812], ["O", "2a", 0, 0, 0.4905], ["O", "2a", 0, 0, 0.6821], ["O", "2a", 0, 0, 0.8808], ["O", "4b", 0, 0.5, 0.0871], ["O", "4b", 0, 0.5, 0.2801]]}}, "values": {"formation_energy_eV_per_atom": -2.813, "energy_above_hull_meV_per_atom": 6, "cohesive_energy_eV_per_atom": 5.83, "band_gap_eV": 0.0, "states_at_fermi_level_per_eV_per_atom": 0.11, "unenhanced_sommerfeld_coefficient_mJ_per_K2_per_mol_of_atoms": 0.26, "density_g_per_cm3": 5.58, "volume_Å3_per_atom": 12.99, "magnetic_order": "ferromagnetic", "kind_of_order_is_decided_in_this_method": false, "net_moment_μB_per_formula_unit": 2.0, "dimensions_of_bonding": 3, "is_polar": true, "nearest_neighbours_Å": {"Ru–O": 1.95, "Ti–O": 1.95, "Sr–O": 2.44}, "neighbours": {"Sr1 and Sr3": "9 O at 2.44 to 2.77 Å", "Sr2": "12 O (8 at 2.76 and 4 at 2.79 Å) [SrO₁₂ cuboctahedron]", "Ti": "6 O (5 at 1.95 and 1 at 1.97 Å) [TiO₆ octahedron]", "Ru": "6 O (4 at 1.95 and 2 at 2.02 Å) [RuO₆ octahedron]", "O1": "1 Ti at 1.95 Å and 5 Sr (1 at 2.48 and 4 at 2.77 Å)", "O2": "1 Ti at 1.97 Å, 1 Ru at 2.02 Å (Ti–O–Ru 180°) and 4 Sr at 2.76 Å", "O3": "1 Ru at 2.02 Å and 5 Sr (1 at 2.44 and 4 at 2.77 Å)", "O4": "2 Ti at 1.95 Å (178° apart) and 4 Sr (2 at 2.65 and 2 at 2.76 Å)", "O5": "2 Ru at 1.95 Å (179° apart) and 4 Sr (2 at 2.67 and 2 at 2.79 Å)"}, "shortest_distances_of_other_pairs_Å": {"Sr–Ti": 3.28, "Sr–Ru": 3.3, "Sr–Sr": 3.74, "Ti–Ti": 3.91, "Ru–Ru": 3.91, "Ti–Ru": 3.99}, "lowest_mixture_of_other_formulas": [{"formula": "Sr6TiRu2O12", "space_group": "C2/m", "share_of_atoms": 0.5, "formation_energy_eV_per_atom": -2.691, "structure_is_by_analogy": true}, {"formula": "Sr2TiRuO6", "space_group": "Fm-3m", "share_of_atoms": 0.357, "formation_energy_eV_per_atom": -2.766, "structure_is_from": "OQMD"}, {"formula": "Sr3Ti2O7", "space_group": "I4/mmm", "share_of_atoms": 0.143, "formation_energy_eV_per_atom": -3.395, "structure_is_from": "the Materials Project"}], "energy_above_that_mixture_meV_per_atom": 6}, "notes_on_the_results": {"notes": ["A learned potential took the relaxation's first steps, and DFT finished it. Its relaxation looked for no distortion of lower symmetry, except any that an order of spins or orbitals brings. A separate calculation of its harmonic phonons, in the same method, gave an imaginary mode. That may mean that the crystal would distort at 0 K, but in a metal or a magnet it can also be only an error of that calculation. These values are for the structure as given.", "Through its 9 O, Sr1 shares faces with 5 Sr and 4 Ti, edges with 4 Sr, and corners with 8 Sr and 1 Ru. Through its 12 O, Sr2 shares faces with 6 Sr, 4 Ti and 4 Ru, and corners with 12 Sr. Through its 9 O, Sr3 shares faces with 5 Sr and 4 Ru, edges with 4 Sr, and corners with 8 Sr and 1 Ti. Through its 6 O, Ti shares faces with 8 Sr, and corners with 1 Sr, 4 Ti (Ti–O–Ti 178°) and 1 Ru. Through its 6 O, Ru shares faces with 8 Sr, and corners with 1 Sr, 1 Ti and 4 Ru (Ru–O–Ru 179°).", "The magnetic order is undecided, since the lowest states are too close to rank with confidence.", "The Ru ions lie on a symmetry axis and, by a rough count from the net moment, may have their d level partly filled, and no run started from a Jahn–Teller distortion that alternates from ion to ion. So r²SCAN could have missed a gap that needs such a distortion, or an order of the orbitals or charges."]}, "run_times": {"relaxation_and_ground_state": ["r²SCAN single point, 5 runs: from 7 s (12 atoms, 128 k-points, light settings) to 39 s (24 atoms, 64 k-points, spin-polarised, light settings) on 4 vCPUs (AMD EPYC), summing to 1.8 min.", "r²SCAN single point, 7 runs (spin-polarised): from 13 s (12 atoms, 8×8×8 k-mesh, light settings) to 6.8 min (48 atoms, 400 k-points) on 16 vCPUs (AMD EPYC), summing to 11 min.", "r²SCAN relaxation, 2 runs (spin-polarised): 12 s (12 atoms, 256 k-points, 5 steps) and 8.5 min (48 atoms, 80 k-points, 13 steps) on 16 vCPUs (AMD EPYC).", "r²SCAN single point (24 atoms, 64 k-points, spin-polarised, light settings): 20 s on 16 vCPUs (AMD EPYC).", "r²SCAN single point with band energies, 2 runs (12 atoms, 1,600 k-points, spin-polarised): 31 s (bands at 7 k-points) and 49 s (bands at 157 k-points) on 16 vCPUs (AMD EPYC).", "Together these used 5.9 vCPU-hours."]}}